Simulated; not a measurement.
{"formula": "Mn3Ge", "space_group": "P6_3/mmc", "property": "a calculation that gave no result", "of": {"calculation": "quasi-harmonic phonons", "settings": {"functional": "r2SCAN", "axes": true}}, "method": {"name": "quasi-harmonic phonons, for the crystal as relaxed in r²SCAN", "program": "dft"}, "notes": ["The remaining notes are on the crystal's structure and ground state.", "A real form can lie above another if it is made at high pressure or temperature. DFT can also misrank two forms, as r²SCAN puts rutile above anatase, and hcp Co above bcc.", "r²SCAN can give a metal moments that are too large, or that the real one lacks, and can choose the wrong order.", "r²SCAN's large moments on Mn made several metals' volumes over 5% too large in our tests."], "caution": "Some of these results are doubtful; see the notes after them.", "structure": {"cell": {"a": 5.35, "c": 4.41}, "sites": [["Mn", "6h", 0.8339, 0.6678, 0.25], ["Ge", "2c", "1/3", "2/3", 0.25]], "relaxed_in": "r²SCAN", "starting_structure": "a calculated one from the Materials Project"}, "ground_state": {"method": "r²SCAN", "program": "dft", "energy_above_hull_meV_per_atom": 36, "magnetic_order": "ferrimagnetic"}, "notes_on_the_results": {"notes": ["The expansion isn't settled, since in at least one of its runs a moment ended 0.3 μB from its value in the relaxed crystal, because either the moments are delicate or that run settled in another magnetic state.", "The remaining notes are on the crystal's structure and ground state.", "Another structure of this formula, one from our own calculations in space group I4/mmm, lies 29 meV per atom below the crystal.", "A non-collinear magnetic order, of which none was calculated, is likely to be lower.", "In its magnetic order, a distortion strains the crystal by up to 0.6% and shifts atoms by up to 0.06 Å, which is averaged out in the structure that is given."]}, "run_times": {"this_calculation": ["The learned potential PET-OMat, relaxation, and quasi-harmonic phonons in supercells (8-atom unit cell): 2.1 min on 4 vCPUs (AMD EPYC).", "r²SCAN single point, 52 runs (spin-polarised): from 16 s (8 atoms, 864 k-points) to 62 s (16 atoms, 120 k-points) on 16 vCPUs (AMD EPYC), summing to 34 min.", "Together these used 9.3 vCPU-hours."]}}